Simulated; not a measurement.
{"formula": "C18H13BrS", "space_group": "P-1", "property": "effective masses", "method": {"name": "r²SCAN+rVV10 without spin–orbit coupling or phonons, as the bare bands' conductivity masses, averaged over each edge's carriers at 300 K", "program": "The DFT code and BoltzTraP2 26.3.1"}, "notes": ["A carrier's mass is the harmonic mean over directions.", "The distance to the next band is the least at one k-point, among the states within 0.1 eV of the edge.", "A density-of-states mass gives the effective density of states at 300 K, and can lie under the conductivity mass where a band isn't parabolic.", "Values are capped at 50 mₑ. A heavier mass is only rough, and the interpolation's noise can make it far too light.", "Coordinates of k are in the reciprocal axes of the conventional cell.", "The remaining notes are on the crystal's structure and ground state.", "In a crystal of molecules, the gap in r²SCAN+rVV10 was typically 35 to 45% narrower than by G₀W₀ in our tests."], "values": {"electron_mass_mₑ": 12, "electron_masses_by_direction_mₑ": {"at 21° from [10−1]": 6.3, "at 2° from [101]": 10, "normal to the ac plane": "over 50"}, "electron_density_of_states_mass_mₑ": 9.2, "effective_density_of_conduction_states_at_300_K_per_cm3": 7.1e+20, "conduction_bottom_at": "zone-boundary point k = (0.5, 0, 0)", "distance_to_the_next_conduction_band_eV": 0.06, "hole_mass_mₑ": 7.4, "hole_masses_by_direction_mₑ": {"at 3° from a": 2.9, "at 15° from [01−1]": 19, "at 13° from [1−1−1]": "over 50"}, "hole_density_of_states_mass_mₑ": 6.2, "effective_density_of_valence_states_at_300_K_per_cm3": 3.9e+20, "valence_top_at": "zone-boundary point k = (0, 0, 0.5)", "distance_to_the_next_valence_band_eV": 0.12}, "structure": {"cell": {"a": 7.189, "b": 9.185, "c": 10.725, "alpha": 78.9, "beta": 75.49, "gamma": 85.6}, "sites": [["C", "2i", 0.0275, 0.31, 0.002], ["C", "2i", 0.0305, 0.1859, 0.0987], ["C", "2i", 0.1219, 0.6652, 0.061], ["C", "2i", 0.1167, 0.9148, 0.8685], ["C", "2i", 0.1582, 0.5783, 0.6425], ["C", "2i", 0.1751, 0.7158, 0.5568], ["C", "2i", 0.207, 0.2909, 0.6532], ["C", "2i", 0.2114, 0.452, 0.5901], ["C", "2i", 0.2478, 0.7279, 0.4234], ["C", "2i", 0.2652, 0.8925, 0.9323], ["C", "2i", 0.2685, 0.7665, 0.0287], ["C", "2i", 0.2844, 0.2057, 0.5384], ["C", "2i", 0.2868, 0.4653, 0.4539], ["C", "2i", 0.3134, 0.6021, 0.3633], ["C", "2i", 0.3364, 0.3246, 0.4189], ["C", "2i", 0.4034, 0.5881, 0.2307], ["C", "2i", 0.4211, 0.3155, 0.2909], ["C", "2i", 0.4551, 0.4484, 0.1996], ["H", "2i", 0.0612, 0.2593, 0.707], ["H", "2i", 0.1052, 0.5766, 0.7466], ["H", "2i", 0.1488, 0.1673, 0.1463], ["H", "2i", 0.1426, 0.3882, 0.9749], ["H", "2i", 0.1252, 0.5673, 0.1352], ["H", "2i", 0.1137, 0.0133, 0.7947], ["H", "2i", 0.1303, 0.8162, 0.5969], ["H", "2i", 0.175, 0.1349, 0.5287], ["H", "2i", 0.2949, 0.2678, 0.725], ["H", "2i", 0.3774, 0.9732, 0.908], ["H", "2i", 0.4082, 0.1327, 0.5516], ["H", "2i", 0.4673, 0.2105, 0.2594], ["H", "2i", 0.4741, 0.558, 0.9011], ["S", "2i", 0.469, 0.7389, 0.0988], ["Br", "2i", 0.2486, 0.9267, 0.328]], "relaxed_in": "r²SCAN+rVV10", "starting_structure": "a measured one from the Crystallography Open Database"}, "ground_state": {"method": "r²SCAN+rVV10", "program": "dft", "energy_above_hull_meV_per_atom": 165, "magnetic_order": "none"}, "notes_on_the_results": {"notes": ["Electrons, whose edge lies at the zone-boundary point k = (0.5, 0, 0): 6.33 mₑ at 21° from [10−1], 10.5 at 2° from [101] and 200 normal to the ac plane, with a harmonic mean of 11.6. Their density-of-states mass, with all bands and valleys, is 9.25 mₑ. At the edge's own wavevector, the next band lies 0.30 eV higher. Among the states within 0.1 eV of the edge, that vertical distance falls to about 0.06 eV.", "Holes, whose edge lies at the zone-boundary point k = (0, 0, 0.5): 2.92 mₑ at 3° from a, 19.3 at 15° from [01−1] and 84 at 13° from [1−1−1], with a harmonic mean of 7.39. Their density-of-states mass, with all bands and valleys, is 6.18 mₑ. At the edge's own wavevector, the next band lies 0.22 eV lower. Among the states within 0.1 eV of the edge, that vertical distance falls to about 0.12 eV."], "on_the_method": {"known_error": "We have no test on crystals of molecules or on bands as narrow as its electrons' and holes', whose masses depend strongly on the functional, and whose real carriers often hop as small polarons."}}, "run_times": {"this_property": ["r²SCAN+rVV10 single point with band energies, 6 runs (66 atoms, 18 k-points): from 7 s (bands at 1 k-point) to 51 s (bands at 320 k-points) on 16 vCPUs (AMD EPYC), summing to 2.6 min.", "BoltzTraP2, band interpolation and Boltzmann transport (66 atoms, 6 bands, 319 irreducible k-points): 4 s on 4 vCPUs (AMD EPYC).", "Together these used 42 vCPU-minutes."]}}